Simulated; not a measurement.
{"fragment": "TiCp2", "formula": "TiC10H10", "abbreviations": {"Cp": "cyclopentadienyl, C5H5"}, "face": "C54-TiSi₂(111)", "about": "Part of a network of reactions for the thermal atomic layer deposition of TiSi2 on itself. The slab was cut from the crystal at rev-vdW-DF2's lattice (a = 4.805, b = 8.267, c = 8.541 Å), and is 6.9 Å thick, with its lowest 42% of atoms held and Si outermost. In rev-vdW-DF2 it had the lowest surface energy of 26 endings of 9 low-index faces that aren't polar, each in its smallest cell, at chemical potentials midway between those of the film's equilibria with its two neighbouring solids. In rev-vdW-DF2's tests of this slab with Cl, CO and an adatom, a finer k-mesh than the energies' moved an energy of adsorption by up to 0.01 eV (1.1%), a wider cell (where the site was the same) by 0.006 eV (0.5%), and more held layers by 0.04 eV (3.5%), where the percentages are of those energies' mean size. The film is taken to be this form of the crystal, though it may grow in another, or be amorphous.", "method": "Plane-wave PAW DFT. rev-vdW-DF2 made the structures and vibrations, from starts that learned potentials proposed, and r²SCAN+rVV10, optB88-vdW and RPBE are single points on those structures. optB88-vdW is close kin to rev-vdW-DF2, so their agreement shows little, and RPBE has no dispersion, so it binds large fragments too weakly. A star marks what is adsorbed. Each fragment is alone in its cell on a clean face, where a film that grows is crowded and rough. Energies are electronic, with no zero-point energy unless they say so. The slab is Ti32Si64, with its lowest 40 atoms held, in a cell of 1.82 nm² by 25 Å, with a dipole correction. Its k-mesh is 2×2 shifted for structures and 2×2 shifted for energies, which are extrapolated from a Gaussian smearing of 0.2 eV. Each energy had a search for lower electronic states. rev-vdW-DF2's also tested for a magnet, and the other methods have spin only where it found one. Free molecules and solids were relaxed in rev-vdW-DF2 too, in cells and meshes of their own, and each method has one cutoff for them and the slab. Atoms count as bonded within 1.22 times the sum of their covalent radii plus 0.1 Å, and hollows of different stacking aren't told apart. Wavenumbers are with the slab held still, so by the reduced mass the stretch of a bond to one of its atoms is too low, by up to about half where that atom is much the lighter.", "search": "The learned potential PET-MAD relaxed 64 starts, which were made by docking it at random sites. It then tried 32 changes to the lowest. Another learned potential relaxed 96 more starts. DFT relaxed 4 of the proposed structures.", "known_errors": ["Against 9 binding energies of H, O and small molecules on Ru, Rh and Ir, derived from measurements, the mean absolute error was 0.33 eV (29% of the mean size) in rev-vdW-DF2, 0.49 (43%) in r²SCAN+rVV10, 0.33 (29%) in optB88-vdW and 0.29 (25%) in RPBE. In rev-vdW-DF2, all of them were too strong. RPBE's error is mostly that of NH₃ and two alkanes, which it binds too weakly or not at all. In rev-vdW-DF2, 7 differences between them of over 0.2 eV (0.61 on average) were 25% off, and 100% had the right sign. So rev-vdW-DF2 missed our pass mark (0.2 eV and 25%, with differences under 50% off and 85% right in sign). Trends between faces are barely tested. No measured case had a halogen, a precursor or a large ligand, or was on Mo or a compound.", "In all 26 whole reactions that were checked against tabulated enthalpies (of metal halides, carbonyls and RuO₄), all four methods put the way from the gaseous precursor to the film too far uphill, by a mean 1.6 to 1.9 eV a molecule (47% to 57% of the mean size). Their spread doesn't show this error, and how it's shared among the steps is unknown.", "A random 75 early fragments were searched again, about three times as hard and from another seed. In rev-vdW-DF2 that found a state over 0.1 eV lower (3% of a mean formation energy) in 6 of them, by at most 0.8 eV. The larger ones among them had had about 50 to 65 starts on PET-MAD, where later ones have 112."], "first_starts_that_became_something_else_on_PET-MAD": {"Ti(cyclo[CCHCHCHCH])(Cp)* + H*": 1, "TiH(cyclo[CCHCHCHCH])(Cp)*": 1, "Ti(Cp)* + (Cp)*": 1}, "formation_energy_eV": {"reaction": "Ti(solid) + 10 CH4(g) → TiCp2* + 15 H2(g)", "rev-vdW-DF2": 9.2, "r²SCAN+rVV10": 10.32, "optB88-vdW": 9.03, "RPBE": 11.56, "range": "2.53 eV, 25% of their mean size (1.29 eV without RPBE)", "signs": "agree"}, "in_rev-vdW-DF2": {"bonded": "Ti to 1 Si", "bonds_to_the_slab_Å": {"Ti1–Si(s)": [2.64]}, "own_bonds_Å": {"Ti1–C2": 2.35, "Ti1–C4": 2.32, "C2–C4": 1.42, "Ti1–C6": 2.34, "C4–C6": 1.43, "Ti1–C8": 2.35, "C6–C8": 1.42, "Ti1–C10": 2.36, "C2–C10": 1.41, "C8–C10": 1.43, "Ti1–C12": 2.34, "Ti1–C14": 2.37, "C12–C14": 1.42, "Ti1–C16": 2.35, "C14–C16": 1.42, "Ti1–C18": 2.33, "C16–C18": 1.42, "Ti1–C20": 2.33, "C12–C20": 1.43, "C18–C20": 1.42}, "bader_charge_e": 0.48, "bader_charges_e": {"Ti1": 1.45, "C2": -0.15, "C4": -0.17, "C6": -0.16, "C8": -0.14, "C10": -0.13, "C12": -0.16, "C14": -0.15, "C16": -0.15, "C18": -0.16, "C20": -0.13}, "work_function_eV": {"clean": 4.68, "with_it": 3.91}, "moment_of_the_cell_μB": 0.89, "largest_move_of_a_slab_atom_Å": 0.24, "wavenumbers_cm-1": "35 49 53 61 71 89 92 101 189 273 275 283 343 372 437 591 593 597 598 769 779 784 789 800 813 826 827 828 830 877 880 884 887 997 999 1007 1009 1047 1049 1052 1055 1120 1121 1244 1245 1348 1355 1357 1364 1413 1415 1422 1428 3110 3113 3124 3126 3130 3135 3138 3139 3149 3152", "structure_Å": "Ti1 0.00 0.00 2.74; C2 -0.52 -2.21 3.33; H3 -1.52 -2.59 3.18; C4 0.53 -2.22 2.36; H5 0.48 -2.68 1.37; C6 1.68 -1.62 2.94; H7 2.64 -1.48 2.45; C8 1.34 -1.21 4.25; H9 1.99 -0.70 4.95; C10 -0.02 -1.58 4.49; H11 -0.58 -1.39 5.41; C12 -1.34 1.35 4.10; H13 -2.14 0.92 4.70; C14 -1.47 1.85 2.78; H15 -2.38 1.86 2.18; C16 -0.20 2.31 2.36; H17 0.03 2.74 1.38; C18 0.72 2.11 3.42; H19 1.78 2.37 3.40; C20 0.01 1.53 4.50; H21 0.43 1.26 5.47; Si(s) -0.54 -0.23 0.16"}, "run_times": ["a search for a fragment's poses with the learned potential PET-MAD (117 atoms): 695 s on 16 vCPUs (Intel Xeon).", "relaxations with a learned potential, and not DFT (117 atoms): 21 s on one shared H100.", "rev-vdW-DF2 relaxation of a slab, 5 runs (96 to 117 atoms): 48 to 3,925 s each on 16 vCPUs (AMD EPYC, Intel Xeon).", "rev-vdW-DF2 single point on a slab, with a search for lower electronic states, 3 runs (96 to 117 atoms): 31 to 651 s each on 16 vCPUs (AMD EPYC, Intel Xeon).", "r²SCAN+rVV10 single point on a slab, with a search for lower electronic states, 2 runs (96 to 117 atoms): 117 to 1,319 s each on 16 vCPUs (AMD EPYC, Intel Xeon).", "optB88-vdW single point on a slab, with a search for lower electronic states, 2 runs (96 to 117 atoms): 30 to 662 s each on 16 vCPUs (AMD EPYC, Intel Xeon).", "RPBE single point on a slab, with a search for lower electronic states, 2 runs (96 to 117 atoms): 22 to 114 s each on 16 vCPUs (AMD EPYC).", "rev-vdW-DF2 force constants of an adsorbate by finite differences in the DFT code, 4 runs (117 atoms): 1,308 to 6,510 s each on 16 vCPUs (Intel Xeon)."]}